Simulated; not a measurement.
{"formula": "La5FeZn2", "space_group": "Pbam", "property": "altermagnetism and spin splitting", "method": {"name": "r²SCAN", "program": "dft", "known_error": "Its classing of a given order agreed with a second analysis for all 137 antiferromagnets in our tests, so it is as sure as the calculated order and structure."}, "notes": ["These values belong to the calculated collinear order, which may well not be the real one, and another order would have others.", "The remaining notes are on the crystal's structure and ground state.", "r²SCAN puts the magnetic metals Cr, Fe and Co too low in energy beside many of their compounds, so one that has been made can seem unstable, most of all where that element is among its competing phases.", "r²SCAN can give a metal moments that are too large, or that the real one lacks, and can choose the wrong order."], "caution": "The crystal's structure or ground state is in some doubt; see the notes after the results.", "values": {"is_altermagnet": false, "largest_spin_moment_within_a_sphere_μB": 2.08, "best_other_order_less_best_altermagnet_meV_per_magnetic_atom": -9.8}, "structure": {"cell": {"a": 7.133, "b": 12.006, "c": 5.336}, "sites": [["La", "2a", 0, 0, 0], ["La", "4g", 0.1412, 0.3035, 0], ["La", "4h", 0.1642, 0.6033, 0.5], ["Fe", "2c", 0, 0.5, 0], ["Zn", "4h", 0.1045, 0.8634, 0.5]], "relaxed_in": "r²SCAN", "starting_structure": "a calculated one from the Alexandria database"}, "ground_state": {"method": "r²SCAN", "program": "dft", "energy_above_hull_meV_per_atom": 103, "magnetic_order": "antiferromagnetic"}, "notes_on_the_results": {"notes": ["In the calculated order, spins are opposed in all of the Fe–Fe pairs at 5.34 Å and in all at 6.98 Å. The real crystal's pattern can be another.", "It isn't an altermagnet, since a translation takes one spin's atoms to the other's, which makes the two spins' bands the same at every k-point. Of the orders that were searched, the best altermagnet lies 9.8 meV per Fe higher. That compares the best order of each sort on the structure and k-points of the search's rougher runs, and so leaves out what each gains by relaxing.", "The remaining notes are on the crystal's structure and ground state.", "The crystal's relaxation moved far from the starting structure."]}}